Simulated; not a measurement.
{"material": "amorphous Ta₀.₆Si₀.₄O₂.₃ on In₂AsP", "family": "amorphous insulators on silicon, germanium and other cubic channels", "design": {"channel": "In2AsP", "host": "Ta", "guest": "Si", "share": 0.4, "nitrogen": 0}, "what": "one cell of amorphous Ta₀.₆Si₀.₄O₂.₃", "formula": "Ta18O69Si12", "method": "Quenched from the melt with the learned potential PET-MAD, which also gave the vibrations, and relaxed with its cell in r²SCAN (our DFT code). The gap with vibrations is from one snapshot, so its difference from the gap at rest is noisy. A gap is at Γ. It passes over one filled level for every 20 anions, and up to as many empty ones that are spread over fewer than ten atoms. The optical permittivity is from r²SCAN in VASP.", "check_against_measurements": {"summary": "This method failed its check, against internal photoemission from one group on 12 channels and photoemission from seven groups on silicon. Between channels, a change in the insulator's conduction edge over the channel's valence edge was 0.68 eV off (root mean square), where 0.5 was allowed and predicting no change gives 0.70. A change of insulator was 0.69 eV off for electrons, against 0.64, and 0.87 for holes, against 0.92. Without silica, both were about twice as far off as predicting no change. Against internal photoemission, the conduction edges of insulators other than silica lay 0.5 eV too low on silicon, on average, and 0.5 eV too high on germanium. Barriers for holes were 0.7 eV too high on average, and Al₂O₃'s and HfO₂'s on silicon 0.9 to 2.3 eV too high. Nine of the alloy channels weren't compared, SiGe among them. The channel's gap, which the barrier for electrons subtracts, is unchecked, as are the density, the permittivity and the bonds.", "properties": {}}, "caveats": ["By our own rule, a cell is partly crystallised if its cations' strongest Bragg peak is over half a perfect crystal's. Glassy ones have 0.15 to 0.4 of it, and some lie between.", "The hybrid's gaps of these glasses can miss those of real films by about 2 eV either way. Silica's is 9.9 eV against a measured 8.9 (Afanas'ev and Stesmans, 2000)."], "quench_ps": 14.1, "partly_crystallised": false, "density_g_cm3": 5.006, "optical_permittivity_zz": 3.123, "gap_ev": {"r2scan": 4.195, "hse06": 5.314, "dielectric_dependent_pbe0": 6.765, "dielectric_dependent_pbe0_with_vibrations": 6.264}, "cations": {"Si": {"anions_around": 4.0, "median_bond_angstrom": 1.616}, "Ta": {"anions_around": 5.222, "median_bond_angstrom": 1.939}}, "largest_force_left_ev_angstrom": 0.044, "structure_from_learned_potential": {"lattice_angstrom": [[11.533, 0.0, 0.0], [0.0, 11.533, 0.0], [0.0, 0.0, 11.533]], "sites_fractional": [["O", 0.0119, 0.1927, 0.9907], ["Ta", 0.7923, 0.774, 0.8881], ["O", 0.8842, 0.2184, 0.4982], ["O", 0.7257, 0.7291, 0.1935], ["Ta", 0.7619, 0.0732, 0.1822], ["O", 0.4666, 0.3647, 0.3476], ["O", 0.4412, 0.2231, 0.1523], ["Ta", 0.1157, 0.4477, 0.6561], ["O", 0.0509, 0.0028, 0.8538], ["O", 0.8359, 0.9877, 0.5844], ["Si", 0.3757, 0.928, 0.9709], ["O", 0.8375, 0.9317, 0.8621], ["O", 0.6994, 0.3823, 0.4208], ["O", 0.5305, 0.5593, 0.6768], ["O", 0.8583, 0.8006, 0.0361], ["Si", 0.4242, 0.4825, 0.2842], ["Si", 0.5605, 0.9023, 0.7909], ["Ta", 0.7195, 0.2213, 0.4485], ["O", 0.4236, 0.9135, 0.1], ["Ta", 0.4267, 0.3396, 0.0344], ["O", 0.59, 0.1837, 0.796], ["O", 0.0695, 0.3695, 0.1862], ["O", 0.3358, 0.1597, 0.4644], ["Si", 0.0164, 0.1784, 0.4715], ["O", 0.1489, 0.8473, 0.3072], ["O", 0.8112, 0.0764, 0.0274], ["O", 0.6742, 0.179, 0.5958], ["O", 0.4079, 0.2398, 0.9025], ["O", 0.2633, 0.0105, 0.9515], ["O", 0.6466, 0.9866, 0.7218], ["O", 0.0105, 0.0483, 0.407], ["O", 0.7793, 0.0893, 0.3548], ["Si", 0.8577, 0.7161, 0.1487], ["O", 0.7422, 0.236, 0.1773], ["O", 0.9476, 0.8037, 0.4591], ["O", 0.2938, 0.5157, 0.3208], ["O", 0.7609, 0.6142, 0.9408], ["O", 0.5176, 0.8228, 0.2866], ["O", 0.6357, 0.7956, 0.8436], ["O", 0.265, 0.2892, 0.2865], ["Ta", 0.1212, 0.2439, 0.1011], ["Si", 0.4914, 0.9432, 0.2174], ["Si", 0.8575, 0.5261, 0.9942], ["O", 0.8974, 0.7122, 0.7804], ["O", 0.4232, 0.4764, 0.9101], ["O", 0.1448, 0.7066, 0.5135], ["Ta", 0.1576, 0.8783, 0.9029], ["O", 0.1674, 0.4393, 0.5025], ["Ta", 0.8711, 0.9525, 0.4432], ["Ta", 0.2672, 0.0896, 0.5843], ["O", 0.4738, 0.8383, 0.6993], ["O", 0.4572, 0.3424, 0.7031], ["O", 0.4257, 0.4664, 0.1449], ["O", 0.5946, 0.3358, 0.0263], ["O", 0.8172, 0.1469, 0.7798], ["O", 0.9037, 0.9846, 0.2117], ["O", 0.2509, 0.3081, 0.0381], ["Ta", 0.5002, 0.7039, 0.608], ["Si", 0.0098, 0.6401, 0.8297], ["O", 0.3807, 0.7317, 0.5064], ["O", 0.2473, 0.4152, 0.7466], ["O", 0.0783, 0.5984, 0.7154], ["Si", 0.708, 0.3541, 0.1041], ["O", 0.0908, 0.8978, 0.0666], ["O", 0.5386, 0.5636, 0.3293], ["O", 0.0661, 0.5644, 0.3334], ["O", 0.5754, 0.1824, 0.3792], ["Si", 0.6901, 0.1203, 0.7224], ["O", 0.4193, 0.037, 0.2889], ["O", 0.485, 0.9647, 0.8893], ["O", 0.3706, 0.1298, 0.7052], ["O", 0.0667, 0.2788, 0.3916], ["O", 0.1343, 0.1006, 0.1894], ["O", 0.1764, 0.8444, 0.7389], ["Ta", 0.3974, 0.4867, 0.7568], ["O", 0.7434, 0.6006, 0.3745], ["Ta", 0.1574, 0.4096, 0.3356], ["O", 0.3106, 0.8084, 0.9311], ["Ta", 0.4177, 0.2069, 0.3147], ["O", 0.8951, 0.5851, 0.1169], ["O", 0.114, 0.1487, 0.5761], ["O", 0.9574, 0.7645, 0.2355], ["O", 0.0062, 0.3486, 0.685], ["O", 0.3261, 0.6423, 0.7005], ["Ta", 0.2489, 0.7675, 0.6149], ["Ta", 0.9111, 0.0768, 0.8943], ["Ta", 0.0652, 0.9543, 0.2094], ["Si", 0.4572, 0.221, 0.7756], ["O", 0.7397, 0.8711, 0.3754], ["Si", 0.6685, 0.4904, 0.3355], ["O", 0.2721, 0.9318, 0.5577], ["O", 0.6884, 0.4503, 0.2034], ["O", 0.6206, 0.9971, 0.1778], ["O", 0.6216, 0.7339, 0.5128], ["O", 0.0807, 0.7279, 0.9116], ["Ta", 0.057, 0.7218, 0.3683], ["O", 0.8136, 0.3954, 0.0203], ["Ta", 0.6527, 0.7434, 0.3425], ["O", 0.9665, 0.5275, 0.9038]]}, "structure_after_r2scan": {"lattice_angstrom": [[11.598, -0.084, -0.422], [-0.084, 11.261, 0.15], [-0.422, 0.15, 11.949]], "sites_fractional": [["O", 0.0217, 0.1886, 0.0185], ["Ta", 0.7906, 0.7819, 0.8886], ["O", 0.8963, 0.2203, 0.5106], ["O", 0.7319, 0.6963, 0.1924], ["Ta", 0.765, 0.0646, 0.1757], ["O", 0.4676, 0.3392, 0.3486], ["O", 0.4454, 0.2212, 0.1587], ["Ta", 0.1146, 0.4538, 0.6503], ["O", 0.0544, 0.0246, 0.8512], ["O", 0.7825, 0.0132, 0.5261], ["Si", 0.3704, 0.9245, 0.9516], ["O", 0.8534, 0.9362, 0.8682], ["O", 0.7069, 0.3506, 0.4158], ["O", 0.5094, 0.6076, 0.7025], ["O", 0.8453, 0.8005, 0.0413], ["Si", 0.4293, 0.4641, 0.2885], ["Si", 0.5658, 0.9245, 0.7897], ["Ta", 0.7329, 0.1906, 0.4709], ["O", 0.4315, 0.9006, 0.0739], ["Ta", 0.4178, 0.3409, 0.042], ["O", 0.6005, 0.2266, 0.8107], ["O", 0.0771, 0.3795, 0.1916], ["O", 0.3445, 0.1407, 0.4511], ["Si", 0.0245, 0.1805, 0.483], ["O", 0.15, 0.836, 0.3062], ["O", 0.8351, 0.0536, 0.0414], ["O", 0.6911, 0.2058, 0.6193], ["O", 0.4086, 0.2489, 0.9052], ["O", 0.2598, 0.0102, 0.9435], ["O", 0.6578, 0.0223, 0.7547], ["O", 0.01, 0.0432, 0.4409], ["O", 0.7922, 0.1048, 0.335], ["Si", 0.8567, 0.7018, 0.1418], ["O", 0.7255, 0.2205, 0.1448], ["O", 0.9396, 0.8011, 0.4426], ["O", 0.3074, 0.4986, 0.3361], ["O", 0.7556, 0.6153, 0.9359], ["O", 0.5218, 0.7938, 0.2567], ["O", 0.6336, 0.8145, 0.8525], ["O", 0.2528, 0.271, 0.2736], ["Ta", 0.1393, 0.2457, 0.1327], ["Si", 0.4987, 0.9218, 0.1934], ["Si", 0.8531, 0.522, 0.9833], ["O", 0.8728, 0.713, 0.7747], ["O", 0.403, 0.4927, 0.9284], ["O", 0.1334, 0.7068, 0.5191], ["Ta", 0.1441, 0.8816, 0.8929], ["O", 0.1706, 0.4335, 0.5056], ["Ta", 0.8664, 0.9547, 0.4179], ["Ta", 0.2873, 0.1046, 0.5851], ["O", 0.5096, 0.8736, 0.6719], ["O", 0.4584, 0.3819, 0.7246], ["O", 0.4137, 0.4621, 0.1542], ["O", 0.5815, 0.3612, 0.0315], ["O", 0.8256, 0.1766, 0.8129], ["O", 0.91, 0.9736, 0.237], ["O", 0.2483, 0.3039, 0.0423], ["Ta", 0.5071, 0.7298, 0.5961], ["Si", 0.988, 0.6369, 0.8166], ["O", 0.3626, 0.7392, 0.5295], ["O", 0.2433, 0.4274, 0.7512], ["O", 0.0496, 0.5956, 0.7073], ["Si", 0.7045, 0.3562, 0.0991], ["O", 0.0808, 0.8937, 0.0504], ["O", 0.5532, 0.5386, 0.3241], ["O", 0.0718, 0.5578, 0.3384], ["O", 0.5801, 0.1473, 0.3948], ["Si", 0.6978, 0.1597, 0.7486], ["O", 0.4295, 0.0109, 0.2668], ["O", 0.4674, 0.968, 0.8662], ["O", 0.3926, 0.1615, 0.699], ["O", 0.0655, 0.2718, 0.3885], ["O", 0.1319, 0.0782, 0.1993], ["O", 0.1432, 0.8543, 0.7317], ["Ta", 0.3848, 0.5155, 0.779], ["O", 0.7544, 0.5828, 0.3821], ["Ta", 0.1627, 0.4045, 0.3428], ["O", 0.2968, 0.8059, 0.9112], ["Ta", 0.4341, 0.1765, 0.316], ["O", 0.9043, 0.5773, 0.1017], ["O", 0.1375, 0.1648, 0.578], ["O", 0.9613, 0.7528, 0.227], ["O", 0.0188, 0.34, 0.677], ["O", 0.2921, 0.6585, 0.7241], ["Ta", 0.2294, 0.7772, 0.6286], ["Ta", 0.9266, 0.088, 0.9139], ["Ta", 0.0614, 0.9309, 0.1952], ["Si", 0.4644, 0.2522, 0.7871], ["O", 0.7361, 0.8628, 0.3481], ["Si", 0.6843, 0.4674, 0.3365], ["O", 0.2807, 0.9421, 0.5904], ["O", 0.7097, 0.4354, 0.2098], ["O", 0.6249, 0.9822, 0.1639], ["O", 0.6097, 0.7225, 0.4863], ["O", 0.0632, 0.7274, 0.8973], ["Ta", 0.0539, 0.7167, 0.3701], ["O", 0.8035, 0.3915, 0.0148], ["Ta", 0.6577, 0.7217, 0.3289], ["O", 0.9509, 0.5208, 0.8921]]}, "run_times": ["r²SCAN and HSE06 on the channel's crystal in our DFT code (8 atoms): 118 s on 16 vCPUs (AMD EPYC).", "melt, quench and vibrations of the glass with PET-MAD, 6 runs (99 atoms): 1,942 to 2,043 s each on 4 vCPUs (AMD EPYC).", "r²SCAN relaxation of the glass in our DFT code, 6 runs (99 atoms): 217 to 488 s each on 16 vCPUs (AMD EPYC, Intel Xeon).", "levels of the glass in our DFT code, once with HSE06 and twice with dielectric-dependent PBE0, 6 runs (99 atoms): 219 to 528 s each on 16 vCPUs (AMD EPYC, Intel Xeon).", "melt and quench of the insulator on the channel with PET-MAD, 10 runs (255 atoms): 766 to 1,363 s each on 16 vCPUs (AMD EPYC, Intel Xeon).", "r²SCAN relaxation of the stack in our DFT code, 10 runs (255 atoms): 308 to 618 s each on 16 vCPUs (AMD EPYC, Intel Xeon)."]}